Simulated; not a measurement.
{"formula": "C8H4Cu2IN5", "space_group": "C2/c", "property": "orbital make-up of the electronic states", "method": {"name": "r²SCAN+rVV10, with Löwdin's projections of the states", "program": "our DFT code", "known_error": "In our tests on 61 crystals, our DFT code and VASP agreed within 0.05 eV on a centre and 1 point on a share nine times in ten, but another choice of orbitals often changes a share by 10 to 60% of itself, and typically moves a centre by 0.1 eV, or by 0.3 for an early metal's d and 0.7 for a metal's p."}, "notes": ["Our DFT code projects the states on free atoms' orbitals, made orthogonal by Löwdin's method, and our own script averages over energy, so counts and shares are approximate.", "A shell's centre is the mean energy of the middle 80% of its filled states, over all its element's atoms, and its marks are the means around their 10% and 90% points. Its count includes its share of the bonds, so a formally empty shell has one too.", "Energies are from the valence-band top, and states are counted down to −12 eV. A shell may have gaps between its marks, so its centre is a mean and needn't be a level. Weight in a distant band can pull a mark far out, and the centre too.", "The shares of the highest filled and the lowest empty state are means over any states that are degenerate with them. Those within 0.3 eV can differ, since a flatter band nearby can outweigh that state.", "The rest of the states lies in shells that aren't named, such as most elements' outer s, or in no orbital, as between the atoms. Most metals' empty p shells aren't projected on, so their neighbours' counts and shares take in part of that weight.", "These states are calculated without spin–orbit coupling, which would split I 5p.", "The remaining notes are on the crystal's structure and ground state.", "r²SCAN binds monovalent Cu in halides too weakly against divalent Cu and the metal, by 0.3 to 0.5 eV for each Cu atom in our tests against measurement. So it makes the real CuCl, CuBr and CuI unstable, and halides with less Cu too stable.", "r²SCAN+rVV10 puts Cu's and Ag's filled d levels too high, so such a compound's gap is typically 0.6 to 1.1 eV too narrow, and can close."], "caution": "Some of these results are doubtful; see the notes after them.", "structure": {"cell": {"a": 20.699, "b": 8.647, "c": 11.743, "beta": 110.87}, "sites": [["Cu", "8f", 0.1543, -0.003, 0.2318], ["Cu", "8f", 0.2488, 0.3317, 0.4077], ["C", "8f", 0.0182, 0.1441, 0.5848], ["C", "8f", 0.0405, 0.2411, 0.9595], ["C", "8f", 0.0512, 0.3402, 0.0591], ["C", "8f", 0.0877, 0.2362, 0.8991], ["C", "8f", 0.1092, 0.4343, 0.0958], ["C", "8f", 0.1458, 0.331, 0.937], ["C", "8f", 0.1562, 0.4305, 0.0359], ["C", "8f", 0.1932, 0.3275, 0.8704], ["N", "8f", 0.0656, 0.064, 0.6276], ["N", "8f", 0.1954, 0.2155, 0.7927], ["N", "8f", 0.2307, 0.1075, 0.2045], ["N", "8f", 0.2387, 0.4391, 0.8727], ["N", "8f", 0.2423, 0.2605, 0.7457], ["H", "8f", 0.0145, 0.342, 0.1057], ["H", "8f", 0.0786, 0.1587, 0.823], ["H", "8f", 0.1181, 0.5108, 0.1729], ["H", "8f", 0.2016, 0.504, 0.0661], ["I", "8f", 0.1364, 0.1875, 0.3998]], "relaxed_in": "r²SCAN+rVV10", "starting_structure": "a measured one from the Crystallography Open Database"}, "values": {"filled_shells": {"Cu 3d": {"electrons_per_atom": 9.7, "centre_eV": -1.23, "lower_mark_eV": -3.4, "upper_mark_eV": -0.3}, "C 2p": {"electrons_per_atom": 2.5, "centre_eV": -6.09, "lower_mark_eV": -9.8, "upper_mark_eV": -2.6}, "N 2p": {"electrons_per_atom": 3.1, "centre_eV": -5.94, "lower_mark_eV": -9.4, "upper_mark_eV": -2.9}, "H 1s": {"electrons_per_atom": 0.7, "centre_eV": -7.13, "lower_mark_eV": -10.3, "upper_mark_eV": -4.9}, "I 5p": {"electrons_per_atom": 5.5, "centre_eV": -2.69, "lower_mark_eV": -4.1, "upper_mark_eV": -0.4}}, "shares_within_0.3_eV_of_the_valence_band_top_percent": {"Cu 3d": 71, "I 5p": 15, "N 2p": 8, "C 2p": 2, "the rest": 5}, "shares_within_0.3_eV_of_the_conduction_band_bottom_percent": {"C 2p": 73, "N 2p": 19, "Cu 3d": 3, "I 5p": 1, "the rest": 5}, "shares_of_the_highest_filled_state_percent": {"Cu 3d": 62, "I 5p": 27, "N 2p": 7, "C 2p": 1, "the rest": 3}, "shares_of_the_lowest_empty_state_percent": {"C 2p": 73, "N 2p": 18, "Cu 3d": 3, "the rest": 6}}, "ground_state": {"method": "r²SCAN+rVV10", "program": "our DFT code", "energy_above_hull_meV_per_atom": 275, "magnetic_order": "none"}, "notes_on_the_results": {"notes": ["What a shell has below the lowest energy that is counted, as in the 2s bands of N, O and F, is left out, so its count can be short. That limit may run through a band here, so the marks and centres of H 1s may depend on it.", "The remaining notes are on the crystal's structure and ground state.", "Its volume ends 5% smaller than in the measured structure from which it began."]}, "run_times": {"this_property": ["Our DFT code, r²SCAN+rVV10 single point with density of states (80 atoms, 48 k-points, 245-point k-mesh for the density of states): 5.8 min on 16 vCPUs (AMD EPYC)."]}}